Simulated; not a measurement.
{"formula": "CsNaZrS3", "space_group": "Cmcm", "property": "effective masses", "method": {"name": "r²SCAN+rVV10 without spin–orbit coupling or phonons, as the bare bands' conductivity masses, averaged over each edge's carriers at 300 K", "program": "The DFT code and BoltzTraP2 26.3.1", "known_error": "In our tests against HSE06 with spin–orbit coupling, r²SCAN's mean masses were 8% off for the electrons of 12 semiconductors and 13% off for the holes of nine, which were mostly too light."}, "notes": ["A carrier's mass is the harmonic mean over directions.", "The distance to the next band is the least at one k-point, among the states within 0.1 eV of the edge.", "Coordinates of k are in the reciprocal axes of the conventional cell.", "The remaining notes are on the crystal's structure and ground state.", "The gap in r²SCAN+rVV10 is typically 20 to 30% too narrow, by our tests."], "structure": {"cell": {"a": 7.292, "b": 13.326, "c": 7.026}, "sites": [["Cs", "4c", 0, 0.2367, 0.25], ["Na", "4c", 0, 0.9306, 0.25], ["Zr", "4c", 0, 0.553, 0.25], ["S", "4c", 0, 0.7283, 0.25], ["S", "8e", 0.2674, 0, 0]], "relaxed_in": "r²SCAN+rVV10", "starting_structure": "a calculated one, made by putting other elements into a structure from the Materials Project or the Crystallography Open Database and relaxing it with the learned potential PET-OMat"}, "values": {"electron_mass_mₑ": 0.66, "electron_masses_by_direction_mₑ": {"along c": 0.36, "along a": 0.62, "along b": 7.4}, "electron_density_of_states_mass_mₑ": 1.1, "effective_density_of_conduction_states_at_300_K_per_cm3": 2.7e+19, "conduction_bottom_at": "Γ", "distance_to_the_next_conduction_band_eV": 1.07, "hole_mass_mₑ": 1.3, "hole_masses_by_direction_mₑ": {"along c": 0.59, "along b": 2.0, "along a": 16}, "hole_density_of_states_mass_mₑ": 2.8, "effective_density_of_valence_states_at_300_K_per_cm3": 1.2e+20, "valence_top_at": "zone-boundary point k = (0, 1, 0)", "distance_to_the_next_valence_band_eV": 0.13}, "ground_state": {"method": "r²SCAN+rVV10", "program": "dft", "energy_above_hull_meV_per_atom": 37, "magnetic_order": "none"}, "run_times": {"this_property": ["r²SCAN+rVV10 single point with band energies, 6 runs (12 atoms, 36 k-points): from 10 s (bands at 36 k-points) to 19 s (bands at 320 k-points) on 16 vCPUs (Intel Xeon), summing to 85 s.", "BoltzTraP2, band interpolation and Boltzmann transport (12 atoms, 6 bands, 519 irreducible k-points): 12 s on 4 vCPUs (AMD EPYC).", "Together these used 23 vCPU-minutes."]}}